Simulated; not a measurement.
{"series": "The ions of HfHₙCl2, in the gas", "what_changes": "the number of H ligands, n", "about": "These values are gathered from the members' own records, and the series may have further members that aren't given here. A pair of members is compared in the methods that have both. The methods disagree on it if two put it in opposite orders, each by more than any stated margin, and it's otherwise too close to tell if one is within that margin. Signs are counted likewise. A percentage is null where the mean size is within the margin. Agreement between methods doesn't show that they're right.", "quantities": [{"quantity": "the vertical ionisation energy, in eV", "methods_and_checks": ["Single points in PySCF, in a triple-zeta basis with diffuse functions (quadruple zeta for CCSD(T)), on ωB97X-D3(BJ) structures, with a shared spin–orbit shift and, unless the value is vertical, zero-point energy. A member may never have been made. The check that follows covers only the members that are marked as within it. On 24 measured vertical ionisation energies of transition metals' compounds (d⁰ and d¹⁰ halides and oxides, metallocenes and two carbonyls), ωB97M-V is off by a mean of 0.22 eV (2.3%), which passes the limit of 5% that was set beforehand, as do its trends."], "members": [{"member": "HfCl2", "note": "In the reference determinant of CCSD(T), HfCl2 is a mixture of spins (⟨S²⟩ is 0.51, against 0.00 for a pure singlet), which makes CCSD(T) and B2GP-PLYP-D3(BJ) less sure.", "ωB97M-V": 8.28, "PBE0-D3(BJ)": 8.09, "r²SCAN-D4": 8.15, "B2GP-PLYP-D3(BJ)": 8.03, "CCSD(T)": 8.15}, {"member": "HfHCl2", "ωB97M-V": 7.97, "PBE0-D3(BJ)": 8.02, "r²SCAN-D4": 8.09, "B2GP-PLYP-D3(BJ)": 7.97, "CCSD(T)": 7.95}, {"member": "HfH2Cl2", "ωB97M-V": 11.29, "PBE0-D3(BJ)": 10.96, "r²SCAN-D4": 10.79, "B2GP-PLYP-D3(BJ)": 11.14, "CCSD(T)": 11.26}], "agreement": {"margin": 0.05, "all methods": {"on_each_member's_sign": {"agree": 3, "disagree": 0}, "on_each_pair's_order": {"agree": 3, "disagree": 0}}, "PBE0-D3(BJ) against ωB97M-V": {"on_each_member's_sign": {"agree": 3, "disagree": 0}, "on_each_pair's_order": {"agree": 3, "disagree": 0}, "mean_difference": -0.157, "mean_absolute_difference_as_percent_of_the_mean_size": 2.1, "mean_absolute_difference_in_changes_between_members_as_percent_of_their_mean_size": 11.4}, "r²SCAN-D4 against ωB97M-V": {"on_each_member's_sign": {"agree": 3, "disagree": 0}, "on_each_pair's_order": {"agree": 3, "disagree": 0}, "mean_difference": -0.17, "mean_absolute_difference_as_percent_of_the_mean_size": 2.7, "mean_absolute_difference_in_changes_between_members_as_percent_of_their_mean_size": 18.7}, "B2GP-PLYP-D3(BJ) against ωB97M-V": {"on_each_member's_sign": {"agree": 3, "disagree": 0}, "on_each_pair's_order": {"agree": 3, "disagree": 0}, "mean_difference": -0.133, "mean_absolute_difference_as_percent_of_the_mean_size": 1.5, "mean_absolute_difference_in_changes_between_members_as_percent_of_their_mean_size": 7.5}, "CCSD(T) against ωB97M-V": {"on_each_member's_sign": {"agree": 3, "disagree": 0}, "on_each_pair's_order": {"agree": 3, "disagree": 0}, "mean_difference": -0.06, "mean_absolute_difference_as_percent_of_the_mean_size": 0.7, "mean_absolute_difference_in_changes_between_members_as_percent_of_their_mean_size": 3.3}}}, {"quantity": "the adiabatic ionisation energy, in eV", "methods_and_checks": ["Single points in PySCF, in a triple-zeta basis with diffuse functions (quadruple zeta for CCSD(T)), on ωB97X-D3(BJ) structures, with a shared spin–orbit shift and, unless the value is vertical, zero-point energy. A member may never have been made. Each ion has the lowest form that any start reached. Other isomers weren't searched for, and may lie lower. The check that follows covers only the members that are marked as within it. On 23 measured adiabatic ionisation energies of transition metals' compounds (small oxides, carbonyls, Cp compounds and three monofluorides), ωB97M-V is off by a mean of 0.22 eV (2.9%), which passes the limit of 5% that was set beforehand, as do its trends."], "members": [{"member": "HfCl2", "note": "In the reference determinant of CCSD(T), HfCl2 is a mixture of spins (⟨S²⟩ is 0.51, against 0.00 for a pure singlet), which makes CCSD(T) and B2GP-PLYP-D3(BJ) less sure.", "ωB97M-V": 7.66, "PBE0-D3(BJ)": 7.4, "r²SCAN-D4": 7.34, "B2GP-PLYP-D3(BJ)": 7.46, "CCSD(T)": 7.61}, {"member": "HfHCl2", "ωB97M-V": 7.57, "PBE0-D3(BJ)": 7.55, "r²SCAN-D4": 7.58, "B2GP-PLYP-D3(BJ)": 7.56, "CCSD(T)": 7.58}, {"member": "HfH2Cl2", "note": "HfH2Cl2⁺ has 1 new H–H contact at a bonding distance (0.77 Å). So this value isn't comparable with an intact ion's.", "ωB97M-V": 9.21, "PBE0-D3(BJ)": 9.03, "r²SCAN-D4": 8.99, "B2GP-PLYP-D3(BJ)": 9.04, "CCSD(T)": 9.14}], "agreement": {"margin": 0.05, "all methods": {"on_each_member's_sign": {"agree": 3, "disagree": 0}, "on_each_pair's_order": {"agree": 2, "disagree": 1}}, "PBE0-D3(BJ) against ωB97M-V": {"on_each_member's_sign": {"agree": 3, "disagree": 0}, "on_each_pair's_order": {"agree": 2, "disagree": 1}, "mean_difference": -0.153, "mean_absolute_difference_as_percent_of_the_mean_size": 1.9, "mean_absolute_difference_in_changes_between_members_as_percent_of_their_mean_size": 14.6}, "r²SCAN-D4 against ωB97M-V": {"on_each_member's_sign": {"agree": 3, "disagree": 0}, "on_each_pair's_order": {"agree": 2, "disagree": 1}, "mean_difference": -0.177, "mean_absolute_difference_as_percent_of_the_mean_size": 2.3, "mean_absolute_difference_in_changes_between_members_as_percent_of_their_mean_size": 20.1}, "B2GP-PLYP-D3(BJ) against ωB97M-V": {"on_each_member's_sign": {"agree": 3, "disagree": 0}, "on_each_pair's_order": {"agree": 2, "disagree": 1}, "mean_difference": -0.127, "mean_absolute_difference_as_percent_of_the_mean_size": 1.6, "mean_absolute_difference_in_changes_between_members_as_percent_of_their_mean_size": 11.6}, "CCSD(T) against ωB97M-V": {"on_each_member's_sign": {"agree": 3, "disagree": 0}, "on_each_pair's_order": {"agree": 2, "disagree": 0, "too_close_to_tell": 1}, "mean_difference": -0.0367, "mean_absolute_difference_as_percent_of_the_mean_size": 0.5, "mean_absolute_difference_in_changes_between_members_as_percent_of_their_mean_size": 4.9}}}, {"quantity": "the adiabatic electron affinity, in eV", "methods_and_checks": ["Single points in PySCF, in a triple-zeta basis with diffuse functions (quadruple zeta for CCSD(T)), on ωB97X-D3(BJ) structures, with a shared spin–orbit shift and, unless the value is vertical, zero-point energy. A member may never have been made. Each ion has the lowest form that any start reached. Other isomers weren't searched for, and may lie lower. The check that follows covers only the members that are marked as within it. On 36 measured adiabatic electron affinities of transition metals' compounds (mostly oxides and carbonyls, with only two halides), ωB97M-V is off by a mean of 0.20 eV (9.8%), which passes the limit of 12% that was set beforehand, as do its trends."], "members": [{"member": "HfCl2", "note": "In the reference determinant of CCSD(T), HfCl2 is a mixture of spins (⟨S²⟩ is 0.51, against 0.00 for a pure singlet), which makes CCSD(T) and B2GP-PLYP-D3(BJ) less sure.", "ωB97M-V": 1.25, "PBE0-D3(BJ)": 1.28, "r²SCAN-D4": 1.24, "B2GP-PLYP-D3(BJ)": 1.35, "CCSD(T)": 1.35}, {"member": "HfHCl2", "ωB97M-V": 1.05, "PBE0-D3(BJ)": 1.01, "r²SCAN-D4": 1.04, "B2GP-PLYP-D3(BJ)": 1.06, "CCSD(T)": 1.19}, {"member": "HfH2Cl2", "ωB97M-V": 0.89, "PBE0-D3(BJ)": 0.89, "r²SCAN-D4": 0.93, "B2GP-PLYP-D3(BJ)": 0.8, "CCSD(T)": 0.86}], "agreement": {"margin": 0.05, "all methods": {"on_each_member's_sign": {"agree": 3, "disagree": 0}, "on_each_pair's_order": {"agree": 3, "disagree": 0}}, "PBE0-D3(BJ) against ωB97M-V": {"on_each_member's_sign": {"agree": 3, "disagree": 0}, "on_each_pair's_order": {"agree": 3, "disagree": 0}, "mean_difference": -0.00333, "mean_absolute_difference_as_percent_of_the_mean_size": 2.2, "mean_absolute_difference_in_changes_between_members_as_percent_of_their_mean_size": 19.4}, "r²SCAN-D4 against ωB97M-V": {"on_each_member's_sign": {"agree": 3, "disagree": 0}, "on_each_pair's_order": {"agree": 3, "disagree": 0}, "mean_difference": 0.00667, "mean_absolute_difference_as_percent_of_the_mean_size": 1.9, "mean_absolute_difference_in_changes_between_members_as_percent_of_their_mean_size": 13.9}, "B2GP-PLYP-D3(BJ) against ωB97M-V": {"on_each_member's_sign": {"agree": 3, "disagree": 0}, "on_each_pair's_order": {"agree": 3, "disagree": 0}, "mean_difference": 0.00667, "mean_absolute_difference_as_percent_of_the_mean_size": 6.3, "mean_absolute_difference_in_changes_between_members_as_percent_of_their_mean_size": 52.8}, "CCSD(T) against ωB97M-V": {"on_each_member's_sign": {"agree": 3, "disagree": 0}, "on_each_pair's_order": {"agree": 3, "disagree": 0}, "mean_difference": 0.07, "mean_absolute_difference_as_percent_of_the_mean_size": 8.5, "mean_absolute_difference_in_changes_between_members_as_percent_of_their_mean_size": 47.2}}}, {"quantity": "the peak of the total cross section for ionisation by electrons, in Å²", "methods_and_checks": ["The binary-encounter-Bethe (BEB) model, on PySCF's Hartree–Fock orbitals with its threshold moved to DFT's ionisation energy, or on G₀W₀'s levels from ωB97X-D3(BJ). Both have core potentials beyond Ne. On 1 measured peak cross section of a transition metal's compound, BEB on Hartree–Fock's levels is off by 0.30 Å² (2.0%), but that is too few to judge."], "members": [{"member": "HfCl2", "note": "In the reference determinant of CCSD(T), HfCl2 is a mixture of spins (⟨S²⟩ is 0.51, against 0.00 for a pure singlet), which makes CCSD(T) and B2GP-PLYP-D3(BJ) less sure.", "BEB on Hartree–Fock's levels": 11.0, "BEB on G₀W₀'s levels": 12.1}, {"member": "HfHCl2", "BEB on Hartree–Fock's levels": 10.9, "BEB on G₀W₀'s levels": 12.0}, {"member": "HfH2Cl2", "BEB on Hartree–Fock's levels": 10.8, "BEB on G₀W₀'s levels": 11.9}], "agreement": {"BEB on G₀W₀'s levels against BEB on Hartree–Fock's levels": {"on_each_member's_sign": {"agree": 3, "disagree": 0}, "on_each_pair's_order": {"agree": 3, "disagree": 0}, "mean_difference": 1.1, "mean_absolute_difference_as_percent_of_the_mean_size": 10.1, "mean_absolute_difference_in_changes_between_members_as_percent_of_their_mean_size": 0.0}}}, {"quantity": "the mean static electronic polarisability, in Å³", "methods_and_checks": ["ωB97M-V without its VV10 term, in PySCF, with all electrons in x2c-TZVPPall and diffuse functions. The polarisability is the electronic part alone, from the dipole in small static fields. The check that follows covers only the members that are marked as within it. On 16 measured polarisabilities (of hydrides, halides, three metallocenes and OsO4), ωB97M-V is off by a mean of 0.31 Å³ (3.6%), which passes the limit of 6% that was set beforehand, as do its trends."], "members": [{"member": "HfCl2", "note": "In the reference determinant of CCSD(T), HfCl2 is a mixture of spins (⟨S²⟩ is 0.51, against 0.00 for a pure singlet), which makes CCSD(T) and B2GP-PLYP-D3(BJ) less sure.", "ωB97M-V": 12.6}, {"member": "HfHCl2", "ωB97M-V": 11.2}, {"member": "HfH2Cl2", "ωB97M-V": 10.5}]}]}